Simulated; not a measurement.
{"formula": "RaUSi2O8", "space_group": "Cmcm", "property": "band gap", "method": {"name": "HSE06, without phonons or spin–orbit coupling, but for the values that name the coupling", "program": "dft"}, "notes": ["The change that spin–orbit coupling makes to the gap is from HSE06 made self-consistent with it.", "Coordinates of k are in the reciprocal axes of the conventional cell.", "The remaining notes are on the crystal's structure and ground state.", "Nearly all the compounds of Ra from which the hull is built are copies of like elements' compounds, so a missing competing phase is likelier than usual."], "structure": {"cell": {"a": 5.742, "b": 16.644, "c": 7.647}, "sites": [["Ra", "4c", 0, 0.2877, 0.25], ["U", "4c", 0, 0.6201, 0.25], ["Si", "8f", 0, 0.0945, 0.5403], ["O", "4a", 0, 0, 0], ["O", "4c", 0, 0.5117, 0.25], ["O", "4c", 0, 0.7303, 0.25], ["O", "4c", 0, 0.8931, 0.25], ["O", "16h", 0.229, 0.1382, 0.0385]], "relaxed_in": "r²SCAN", "starting_structure": "a guess, made by putting other elements into another crystal's structure, with its cell estimated from like compounds, by learned potentials and a fit to DFT's volumes"}, "values": {"band_gap_eV": 4.61, "gap_type": "indirect, but nearly direct", "valence_top_at": "zone-boundary point k = (0.5, 0.5, 0.5)", "conduction_bottom_at": "Γ", "least_direct_gap_eV": 4.63, "least_direct_gap_at": "Γ", "band_gap_with_spin_orbit_eV": 4.37, "gap_type_with_spin_orbit": "direct, or nearly so", "least_direct_gap_with_spin_orbit_eV": 4.37}, "ground_state": {"method": "r²SCAN", "program": "dft", "energy_above_hull_meV_per_atom": 0, "band_gap_eV": 2.74, "band_gap_with_spin_orbit_eV": 2.49, "magnetic_order": "none"}, "notes_on_the_results": {"notes": ["A uranyl group also absorbs light from about 2.5 eV (Skrodzki et al., 2018, Sci. Rep. 8, 11629), by an excitation within the group, which a band gap leaves out."]}, "run_times": {"this_property": ["HSE06 single point with band energies, 2 runs (24 atoms): 90 s (15 k-points, bands at 2 k-points) and 4.0 min (36 k-points, bands at 5 k-points) on 32 vCPUs (Intel Xeon).", "HSE06+SOC single point with band energies (24 atoms, 15 k-points, bands at 2 k-points): 12 min on 32 vCPUs (Intel Xeon).", "Together these used 9.5 vCPU-hours."]}}